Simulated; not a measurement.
{"step": "Mo(CH3C(CH2)(CH3)N)* → Mo* + CH3C(CH2)(CH3)N*", "face": "β-Mo₂N(001)", "about": "Part of a network of reactions for the thermal atomic layer deposition of Mo2N on itself. The slab was cut from the crystal at rev-vdW-DF2's lattice (a = 4.244, c = 7.987 Å), and is 10.3 Å thick, with its lowest 67% of atoms held and Mo and N outermost. In rev-vdW-DF2 it had the lowest surface energy of 12 endings with the film's own formula, of 8 low-index faces that aren't polar, each in its smallest cell. In rev-vdW-DF2's tests of this slab with Cl, CO and an adatom, a finer k-mesh than the energies' moved an energy of adsorption by up to 0.03 eV (1.3%), a wider cell (where the site was the same) by 0.01 eV (0.4%), and more held layers by 0.01 eV (0.6%), where the percentages are of those energies' mean size. In rev-vdW-DF2 3.5% of the bulk crystal's phonon modes are imaginary, down to 125i cm⁻¹, so it may distort, though this slab didn't. By that functional's static energies this ending would take up more N wherever the film is stable, so a lone fragment here binds to a face that would probably be partly covered. Vibrations are taken on a rigid slab, so by the reduced mass the stretch of a bond to one of its N, other than H's, can be a quarter or more too low. The film is taken to be this form of the crystal, though it may grow in another, or be amorphous.", "method": "Plane-wave PAW DFT in our DFT code. rev-vdW-DF2 made the structures and vibrations, from starts that learned potentials proposed, and r²SCAN+rVV10, optB88-vdW and RPBE are single points on those structures. optB88-vdW is close kin to rev-vdW-DF2, so their agreement shows little, and RPBE has no dispersion, so it binds large fragments too weakly. A star marks what is adsorbed. Each fragment is alone in its cell on a clean face, where a film that grows is crowded and rough. Energies are electronic, with no zero-point energy unless they say so. The slab is Mo72N36, with its lowest 72 atoms held, in a cell of 1.08 nm² by 27.5 Å, with a dipole correction. Its k-mesh is 2×2 shifted for structures and 3×3 shifted for energies, which are extrapolated from a Gaussian smearing of 0.2 eV. Each energy had a search for lower electronic states. rev-vdW-DF2's also tested for a magnet, and the other methods have spin only where it found one. Wavenumbers are with the slab held still, so by the reduced mass the stretch of a bond to one of its atoms is too low, by up to about half where that atom is much the lighter. Reactants and products are each at their lowest found, and apart, from runs that aren't among those timed here. Atoms count as bonded within 1.22 times the sum of their covalent radii plus 0.1 Å, and hollows of different stacking aren't told apart.", "search": "The learned potential PET-MAD began 18 scans and 40 guesses with the bonds half made, and refined the lowest, which it also tried at 24 other places. Another learned potential climbed from 32 copies of the lowest tops. DFT tried 4 of the lowest paths, and a lower one may exist. Moves between sites and conformers are taken to be faster than the step. One calculator jumped between all these structures, which is the likely cause of any warning on its trajectory's energy.", "known_errors": ["Against 15 barriers of small molecules on Ru, Rh, Ir and NiAl, derived from measurements (three are those of functionals that match molecular beams, one of them RPBE), the mean absolute error was 0.41 eV (46% of the mean size) in rev-vdW-DF2, 0.50 (55%) in r²SCAN+rVV10, 0.35 (39%) in optB88-vdW and 0.16 (18%) in RPBE. On average rev-vdW-DF2 put the 7 from the gas 0.56 eV (77%) too low, the 5 splittings on the surface 0.29 eV (31%) too low and the 3 recombinations 0.28 eV (22%) too high. In rev-vdW-DF2, 29 differences between them of over 0.2 eV (0.87 on average) were 58% off, and 86% had the right sign. So rev-vdW-DF2 missed our pass mark (0.2 eV and 25%, with differences under 50% off and 85% right in sign). RPBE met it. Trends between faces are barely tested. No measured case had a halogen, a precursor or a large ligand, or was on Mo or a silicide.", "In all 26 whole reactions that were checked against tabulated enthalpies (of metal halides, carbonyls and RuO₄), all four methods put the way from the gaseous precursor to the film too far uphill, by a mean 1.6 to 1.9 eV a molecule (47% to 57% of the mean size). Their spread doesn't show this error, and how it's shared among the steps is unknown.", "A random 162 steps were searched again on PET-MAD alone, about three times as hard and from another seed. In rev-vdW-DF2 its top was over 0.1 eV lower (about 14% of a typical barrier) in 24, and that much higher in 11. Only 10 of the lower ones were converged saddles that lead to the products, and those were at most 0.5 eV lower.", "As a test of the program alone, VASP made r²SCAN+rVV10 single points on the same structures for 1099 steps of smaller fragments without spin. Its barriers differed from our DFT code's by a mean 0.004 eV (0.6% of their mean size), and by at most 0.03."], "outcome": "The top is a saddle that was converged on DFT's forces, with a negative curvature along its mode. DFT relaxations from its two sides gave the structures before and after it. Those could stop at 0.05 eV/Å, so either may be a shelf and no true minimum.", "top_above_the_reactants_eV": {"rev-vdW-DF2": 1.02, "r²SCAN+rVV10": 1.08, "optB88-vdW": 0.96, "RPBE": 0.86, "range": "0.22 eV, 22% of their mean size (0.12 eV without RPBE)"}, "reaction_energy_eV": {"rev-vdW-DF2": 0.23, "r²SCAN+rVV10": 0.43, "optB88-vdW": 0.26, "RPBE": 0.43, "range": "0.20 eV, 59% of their mean size (0.20 eV without RPBE)", "signs": "agree"}, "rates": {"about": "By transition-state theory, at kT/h over the highest in free energy of the top and the two sides, with no tunnelling, diffusion or count of equivalent paths. Where two fragments meet, a constant is per site, and is to be multiplied by both coverages. The adsorbate's atoms vibrate harmonically on a rigid slab, with imaginary modes and those under 50 cm⁻¹ raised to that, which understates the entropy of what is loosely bound.", "°C": [200, 300, 400], "forward": {"rev-vdW-DF2_zero_point_change_to_the_top_eV": -0.01, "rev-vdW-DF2_prefactor_over_the_top_at_300_°C_per_s": "1.0e+13", "log10_rate_constant_per_s": {"rev-vdW-DF2": [2.3, 4.2, 5.5], "r²SCAN+rVV10": [1.6, 3.7, 5.1], "optB88-vdW": [2.9, 4.7, 5.9], "RPBE": [3.9, 5.5, 6.7], "range": [2.3, 1.8, 1.6], "range_without_RPBE": [1.3, 1.0, 0.8]}}, "backward": {"rev-vdW-DF2_zero_point_change_to_the_top_eV": -0.01, "rev-vdW-DF2_prefactor_over_the_top_at_300_°C_per_s": "4.3e+12", "log10_rate_constant_per_s": {"rev-vdW-DF2": [4.3, 5.8, 6.8], "r²SCAN+rVV10": [5.8, 7.0, 7.9], "optB88-vdW": [5.3, 6.6, 7.5], "RPBE": [8.1, 8.9, 9.5], "range": [3.8, 3.1, 2.7], "range_without_RPBE": [1.5, 1.2, 1.1]}}}, "in_rev-vdW-DF2": {"apart": {"Mo(CH3C(CH2)(CH3)N)*": "Mo to 4 Mo; C to 1 Mo; N to 1 Mo", "Mo*": "Mo to 5 Mo", "CH3C(CH2)(CH3)N*": "C to 1 Mo; N to 4 Mo"}, "along_the_path": {"before": {"eV_against_the_top_on_the_structures_mesh": -1.0, "parting_Mo1–N14_Å": 1.89, "bonded": "Mo to 4 Mo; C to 1 Mo; N to 1 Mo"}, "top": {"eV_against_the_top_on_the_structures_mesh": 0.0, "parting_Mo1–N14_Å": 2.79, "bonded": "Mo to 4 Mo; C to 1 Mo; N to 1 Mo"}, "after": {"eV_against_the_top_on_the_structures_mesh": -0.05, "parting_Mo1–N14_Å": 3.26, "bonded": "Mo to 5 Mo; C to 1 Mo; N to 1 Mo"}}, "at_the_top": {"bonds_to_the_slab_Å": {"Mo1–Mo(s)": [2.44, 2.58, 2.59, 2.71], "C2–Mo(s)": [2.22], "N14–Mo(s)": [1.78]}, "own_bonds_Å": {"C2–C5": 1.56, "C5–C6": 1.54, "C5–C10": 1.54, "C5–N14": 1.46}, "bader_charge_e": -0.92, "bader_charges_e": {"Mo1": 0.09, "C2": -0.31, "C5": 0.37, "C6": 0.02, "C10": 0.02, "N14": -1.0}, "work_function_eV": {"clean": 4.15, "with_it": 3.76}, "d_band_centre_of_the_bonded_atoms_when_clean_eV": -0.31, "largest_move_of_a_slab_atom_Å": 0.32, "wavenumbers_cm-1": "102i 61 92 100 113 143 183 237 251 263 304 341 425 472 521 577 609 775 894 903 972 1001 1026 1030 1136 1141 1192 1323 1344 1372 1414 1422 1435 1442 2887 2892 2921 2945 2975 2987 3005 3013", "structure_Å": "Mo1 0.00 0.00 1.37; C2 1.39 4.48 2.04; H3 0.31 4.61 2.24; H4 1.91 5.32 2.54; C5 1.88 3.15 2.68; C6 3.34 3.27 3.13; H7 3.97 3.61 2.28; H8 3.73 2.31 3.49; H9 3.43 4.02 3.94; C10 1.00 2.75 3.88; H11 1.02 3.54 4.65; H12 -0.04 2.61 3.55; H13 1.36 1.81 4.34; N14 1.82 2.09 1.69; Mo(s) -1.33 -1.33 -0.18; Mo(s) 1.63 1.65 -0.03; Mo(s) -1.33 1.54 -0.23; Mo(s) 1.55 -1.29 -0.23; Mo(s) 1.60 4.65 -0.17"}}, "run_times": ["a search for a fragment's poses with the learned potential PET-MAD (122 atoms): 1,037 s on 16 vCPUs (AMD EPYC).", "a search for a step's saddles with the learned potential PET-MAD (122 atoms): 1,574 s on 16 vCPUs (Intel Xeon).", "rev-vdW-DF2 search for a saddle and its ends in our DFT code, with the learned potential PET-MAD choosing the steps, 2 runs (122 atoms): 682 to 1,347 s each on 16 vCPUs (AMD EPYC).", "rev-vdW-DF2 relaxation of a slab in our DFT code (108 atoms): 56 s on 16 vCPUs (AMD EPYC).", "rev-vdW-DF2 single point on a slab in our DFT code, with a search for lower electronic states, 3 runs (108 to 122 atoms): 31 to 2,132 s each on 16 vCPUs (AMD EPYC, Intel Xeon).", "r²SCAN+rVV10 single point on a slab in our DFT code, with a search for lower electronic states, 2 runs (108 to 122 atoms): 227 to 589 s each on 16 vCPUs (AMD EPYC, Intel Xeon).", "optB88-vdW single point on a slab in our DFT code, with a search for lower electronic states, 2 runs (108 to 122 atoms): 95 to 200 s each on 16 vCPUs (AMD EPYC, Intel Xeon).", "RPBE single point on a slab in our DFT code, with a search for lower electronic states, 2 runs (108 to 122 atoms): 115 to 122 s each on 16 vCPUs (Intel Xeon).", "searches for saddles and their ends with a learned potential, and not DFT (122 atoms): 40 s on one shared H100.", "rev-vdW-DF2 force constants of an adsorbate by finite differences in our DFT code, 3 runs (122 atoms): 870 to 1,762 s each on 16 vCPUs (Intel Xeon)."]}